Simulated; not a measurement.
{"material": "amorphous La₀.₈Sc₀.₂O₁.₀₉N₀.₂₇ on GaN", "family": "amorphous insulators on GaN and silicon carbide", "design": {"channel": "GaN", "host": "La", "guest": "Sc", "share": 0.2, "nitrogen": 0.2}, "what": "one periodic stack of amorphous La₀.₈Sc₀.₂O₁.₀₉N₀.₂₇ and GaN(0001), with two interfaces", "formula": "Ga120La33Sc8H18N133O51", "method": "Quenched from the melt with the learned potential PET-MAD, and partly relaxed in r²SCAN with the channel's inner planes held. The barriers use this stack's line-up, HSE06 edges for the channel, and dielectric-dependent PBE0 edges for the vibrating glass. The channel is two mirrored halves, whose backs are capped with hydrogen and face each other across a gap.", "check_against_measurements": {"summary": "Barriers for holes were compared with 18 photoemission values from three groups, mostly of simple oxides on GaN. A change of insulator within one group's values was 0.63 eV off, against 1.03 eV for predicting no change, but among the metal oxides alone it was hardly better than predicting no change. Barriers for electrons failed the same check (1.6 eV off, no better than no change), and oxynitrides, the interface's own dipole and the other properties are unchecked.", "properties": {"barrier for holes": {"bar": "missed, with an error in a change of 0.63 eV, where 0.5 was allowed and predicting no change gives 1.03", "least_change_taken_as_resolved": "0.65 eV"}}, "failed": {"barrier for electrons": "an error in a change of 1.63 eV, against a bar of 0.50 and 1.60 for predicting no change"}}, "known_limit": "Against 12 measured cases on GaN and SiC, ten of this method's conduction edges were within about 0.8 eV, as often high as low. MgO's was about 3 eV too low, and that of an oxide of Al and Ti 1.5 eV too high. So a change in the barrier for electrons between insulators was no better than predicting none.", "caveats": ["By our own rule, a cell is partly crystallised if its cations' strongest Bragg peak is over half a perfect crystal's. Glassy ones have 0.15 to 0.4 of it, and some lie between.", "The hybrid's gaps of these glasses can miss those of real films by about 2 eV either way. Silica's is 9.9 eV against a measured 8.9 (Afanas'ev and Stesmans, 2000), and MgO's barriers on GaN are 2.3 eV for holes and 0.1 for electrons, against a measured 1.2 and 2.8 (Supardan and colleagues, 2019)."], "against_photoemission": "This very pair wasn't compared. In the check's La₂O₃ on GaN, the barrier for holes is 0.97 eV below one group's measured value. Nitrogen moves the valence edge, and this design may miss by another amount.", "quench_ps": 13.8, "partly_crystallised": false, "strongest_bragg_peak_of_the_cations": 0.44, "barriers_ev": {"electrons": 1.471, "holes": -0.985}, "r2scan_gap_at_one_k_point_ev": 0.59, "largest_force_left_ev_angstrom": 0.075, "structure_from_learned_potential": {"lattice_angstrom": [[9.567, 5.524, 0.0], [-9.567, 5.524, 0.0], [0.0, 0.0, 49.231]], "sites_fractional": [["Ga", 0.0058, 0.5057, 0.5698], ["Ga", 0.1747, 0.8333, 0.5688], ["Ga", 0.003, 0.0041, 0.5667], ["Ga", 0.1685, 0.3344, 0.562], ["Ga", 0.3428, 0.6677, 0.5711], ["Ga", 0.3398, 0.1673, 0.5723], ["Ga", 0.4988, 0.4927, 0.5671], ["Ga", 0.6745, 0.841, 0.57], ["Ga", 0.5044, 0.0028, 0.5626], ["Ga", 0.6689, 0.3352, 0.575], ["Ga", 0.8235, 0.658, 0.5708], ["Ga", 0.8373, 0.1704, 0.5707], ["N", 0.1767, 0.6687, 0.557], ["N", 0.3362, 0.0018, 0.5564], ["N", 0.175, 0.1696, 0.5565], ["N", 0.3351, 0.5014, 0.5557], ["N", 0.5047, 0.8353, 0.5566], ["N", 0.5037, 0.3283, 0.5567], ["N", 0.6645, 0.6678, 0.5568], ["N", 0.8367, 0.0056, 0.5559], ["N", 0.6712, 0.1711, 0.5576], ["N", 0.8343, 0.4987, 0.5577], ["N", 0.0004, 0.8292, 0.5581], ["N", 0.0018, 0.336, 0.5563], ["Ga", 0.168, 0.6665, 0.5172], ["Ga", 0.3322, 0.0005, 0.5162], ["Ga", 0.1686, 0.1659, 0.5161], ["Ga", 0.3352, 0.5021, 0.5158], ["Ga", 0.5005, 0.8319, 0.5164], ["Ga", 0.5011, 0.3316, 0.5175], ["Ga", 0.6673, 0.6673, 0.517], ["Ga", 0.8329, 0.0007, 0.5166], ["Ga", 0.6692, 0.1702, 0.517], ["Ga", 0.8325, 0.4995, 0.5179], ["Ga", 0.9991, 0.8311, 0.5174], ["Ga", 0.9984, 0.3337, 0.5162], ["N", 0.0, 0.5, 0.5042], ["N", 0.1667, 0.8333, 0.5042], ["N", 0.0, 0.0, 0.5042], ["N", 0.1667, 0.3333, 0.5042], ["N", 0.3333, 0.6667, 0.5042], ["N", 0.3333, 0.1667, 0.5042], ["N", 0.5, 0.5, 0.5042], ["N", 0.6667, 0.8333, 0.5042], ["N", 0.5, 0.0, 0.5042], ["N", 0.6667, 0.3333, 0.5042], ["N", 0.8333, 0.6667, 0.5042], ["N", 0.8333, 0.1667, 0.5042], ["Ga", 0.0, 0.5, 0.4644], ["Ga", 0.1667, 0.8333, 0.4644], ["Ga", 0.0, 0.0, 0.4644], ["Ga", 0.1667, 0.3333, 0.4644], ["Ga", 0.3333, 0.6667, 0.4644], ["Ga", 0.3333, 0.1667, 0.4644], ["Ga", 0.5, 0.5, 0.4644], ["Ga", 0.6667, 0.8333, 0.4644], ["Ga", 0.5, 0.0, 0.4644], ["Ga", 0.6667, 0.3333, 0.4644], ["Ga", 0.8333, 0.6667, 0.4644], ["Ga", 0.8333, 0.1667, 0.4644], ["N", 0.1667, 0.6667, 0.4514], ["N", 0.3333, 1.0, 0.4514], ["N", 0.1667, 0.1667, 0.4514], ["N", 0.3333, 0.5, 0.4514], ["N", 0.5, 0.8333, 0.4514], ["N", 0.5, 0.3333, 0.4514], ["N", 0.6667, 0.6667, 0.4514], ["N", 0.8333, 1.0, 0.4514], ["N", 0.6667, 0.1667, 0.4514], ["N", 0.8333, 0.5, 0.4514], ["N", 0.0, 0.8333, 0.4514], ["N", 1.0, 0.3333, 0.4514], ["Ga", 0.1667, 0.6667, 0.4117], ["Ga", 0.3333, 1.0, 0.4117], ["Ga", 0.1667, 0.1667, 0.4117], ["Ga", 0.3333, 0.5, 0.4117], ["Ga", 0.5, 0.8333, 0.4117], ["Ga", 0.5, 0.3333, 0.4117], ["Ga", 0.6667, 0.6667, 0.4117], ["Ga", 0.8333, 1.0, 0.4117], ["Ga", 0.6667, 0.1667, 0.4117], ["Ga", 0.8333, 0.5, 0.4117], ["Ga", 0.0, 0.8333, 0.4117], ["Ga", 1.0, 0.3333, 0.4117], ["N", 0.0, 0.5, 0.3987], ["N", 0.1667, 0.8333, 0.3987], ["N", 0.0, 0.0, 0.3987], ["N", 0.1667, 0.3333, 0.3987], ["N", 0.3333, 0.6667, 0.3987], ["N", 0.3333, 0.1667, 0.3987], ["N", 0.5, 0.5, 0.3987], ["N", 0.6667, 0.8333, 0.3987], ["N", 0.5, 0.0, 0.3987], ["N", 0.6667, 0.3333, 0.3987], ["N", 0.8333, 0.6667, 0.3987], ["N", 0.8333, 0.1667, 0.3987], ["Ga", 0.0, 0.5, 0.3589], ["Ga", 0.1667, 0.8333, 0.3589], ["Ga", 0.0, 0.0, 0.3589], ["Ga", 0.1667, 0.3333, 0.3589], ["Ga", 0.3333, 0.6667, 0.3589], ["Ga", 0.3333, 0.1667, 0.3589], ["Ga", 0.5, 0.5, 0.3589], ["Ga", 0.6667, 0.8333, 0.3589], ["Ga", 0.5, 0.0, 0.3589], ["Ga", 0.6667, 0.3333, 0.3589], ["Ga", 0.8333, 0.6667, 0.3589], ["Ga", 0.8333, 0.1667, 0.3589], ["N", 0.1667, 0.6667, 0.3459], ["N", 0.3333, 1.0, 0.3459], ["N", 0.1667, 0.1667, 0.3459], ["N", 0.3333, 0.5, 0.3459], ["N", 0.5, 0.8333, 0.3459], ["N", 0.5, 0.3333, 0.3459], ["N", 0.6667, 0.6667, 0.3459], ["N", 0.8333, 1.0, 0.3459], ["N", 0.6667, 0.1667, 0.3459], ["N", 0.8333, 0.5, 0.3459], ["N", 0.0, 0.8333, 0.3459], ["N", 1.0, 0.3333, 0.3459], ["H", 0.3333, 1.0, 0.3252], ["H", 0.1667, 0.1667, 0.3252], ["H", 0.3333, 0.5, 0.3252], ["H", 0.5, 0.8333, 0.3252], ["H", 0.6667, 0.6667, 0.3252], ["H", 0.6667, 0.1667, 0.3252], ["H", 0.8333, 0.5, 0.3252], ["H", 0.0, 0.8333, 0.3252], ["H", 1.0, 0.3333, 0.3252], ["Ga", 0.9979, 0.4998, 0.997], ["Ga", 0.1548, 0.8296, 0.9967], ["Ga", 0.998, 0.0122, 0.9998], ["Ga", 0.1441, 0.313, 0.0012], ["Ga", 0.333, 0.6577, 0.9999], ["Ga", 0.3332, 0.1619, 0.998], ["Ga", 0.4895, 0.4854, 0.9999], ["Ga", 0.6653, 0.8294, 0.9993], ["Ga", 0.4976, 0.9938, 0.0076], ["Ga", 0.6734, 0.323, 0.0012], ["Ga", 0.8198, 0.6599, 0.9971], ["Ga", 0.8464, 0.1582, 0.0018], ["N", 0.1671, 0.6666, 0.0113], ["N", 0.3288, 0.9942, 0.0119], ["N", 0.1718, 0.163, 0.0139], ["N", 0.3206, 0.4853, 0.0122], ["N", 0.4973, 0.8257, 0.013], ["N", 0.5022, 0.324, 0.0121], ["N", 0.6544, 0.6575, 0.0123], ["N", 0.8264, 0.988, 0.0152], ["N", 0.6717, 0.155, 0.0142], ["N", 0.8327, 0.5003, 0.0119], ["N", 0.9897, 0.8336, 0.0105], ["N", 0.994, 0.3359, 0.0145], ["Ga", 0.1662, 0.6665, 0.0516], ["Ga", 0.3301, 0.9992, 0.0529], ["Ga", 0.1676, 0.1661, 0.0533], ["Ga", 0.3317, 0.4979, 0.0525], ["Ga", 0.5002, 0.8304, 0.0536], ["Ga", 0.5001, 0.3321, 0.0523], ["Ga", 0.666, 0.6655, 0.0522], ["Ga", 0.8325, 0.9982, 0.0539], ["Ga", 0.6691, 0.167, 0.0541], ["Ga", 0.8346, 0.5014, 0.052], ["Ga", 0.998, 0.8331, 0.0514], ["Ga", 0.9997, 0.3352, 0.0536], ["N", 0.0, 0.5, 0.0658], ["N", 0.1667, 0.8333, 0.0658], ["N", 0.0, 0.0, 0.0658], ["N", 0.1667, 0.3333, 0.0658], ["N", 0.3333, 0.6667, 0.0658], ["N", 0.3333, 0.1667, 0.0658], ["N", 0.5, 0.5, 0.0658], ["N", 0.6667, 0.8333, 0.0658], ["N", 0.5, 0.0, 0.0658], ["N", 0.6667, 0.3333, 0.0658], ["N", 0.8333, 0.6667, 0.0658], ["N", 0.8333, 0.1667, 0.0658], ["Ga", 0.0, 0.5, 0.1055], ["Ga", 0.1667, 0.8333, 0.1055], ["Ga", 0.0, 0.0, 0.1055], ["Ga", 0.1667, 0.3333, 0.1055], ["Ga", 0.3333, 0.6667, 0.1055], ["Ga", 0.3333, 0.1667, 0.1055], ["Ga", 0.5, 0.5, 0.1055], ["Ga", 0.6667, 0.8333, 0.1055], ["Ga", 0.5, 0.0, 0.1055], ["Ga", 0.6667, 0.3333, 0.1055], ["Ga", 0.8333, 0.6667, 0.1055], ["Ga", 0.8333, 0.1667, 0.1055], ["N", 0.1667, 0.6667, 0.1185], ["N", 0.3333, 1.0, 0.1185], ["N", 0.1667, 0.1667, 0.1185], ["N", 0.3333, 0.5, 0.1185], ["N", 0.5, 0.8333, 0.1185], ["N", 0.5, 0.3333, 0.1185], ["N", 0.6667, 0.6667, 0.1185], ["N", 0.8333, 1.0, 0.1185], ["N", 0.6667, 0.1667, 0.1185], ["N", 0.8333, 0.5, 0.1185], ["N", 0.0, 0.8333, 0.1185], ["N", 1.0, 0.3333, 0.1185], ["Ga", 0.1667, 0.6667, 0.1583], ["Ga", 0.3333, 1.0, 0.1583], ["Ga", 0.1667, 0.1667, 0.1583], ["Ga", 0.3333, 0.5, 0.1583], ["Ga", 0.5, 0.8333, 0.1583], ["Ga", 0.5, 0.3333, 0.1583], ["Ga", 0.6667, 0.6667, 0.1583], ["Ga", 0.8333, 1.0, 0.1583], ["Ga", 0.6667, 0.1667, 0.1583], ["Ga", 0.8333, 0.5, 0.1583], ["Ga", 0.0, 0.8333, 0.1583], ["Ga", 1.0, 0.3333, 0.1583], ["N", 0.0, 0.5, 0.1713], ["N", 0.1667, 0.8333, 0.1713], ["N", 0.0, 0.0, 0.1713], ["N", 0.1667, 0.3333, 0.1713], ["N", 0.3333, 0.6667, 0.1713], ["N", 0.3333, 0.1667, 0.1713], ["N", 0.5, 0.5, 0.1713], ["N", 0.6667, 0.8333, 0.1713], ["N", 0.5, 0.0, 0.1713], ["N", 0.6667, 0.3333, 0.1713], ["N", 0.8333, 0.6667, 0.1713], ["N", 0.8333, 0.1667, 0.1713], ["Ga", 0.0, 0.5, 0.211], ["Ga", 0.1667, 0.8333, 0.211], ["Ga", 0.0, 0.0, 0.211], ["Ga", 0.1667, 0.3333, 0.211], ["Ga", 0.3333, 0.6667, 0.211], ["Ga", 0.3333, 0.1667, 0.211], ["Ga", 0.5, 0.5, 0.211], ["Ga", 0.6667, 0.8333, 0.211], ["Ga", 0.5, 0.0, 0.211], ["Ga", 0.6667, 0.3333, 0.211], ["Ga", 0.8333, 0.6667, 0.211], ["Ga", 0.8333, 0.1667, 0.211], ["N", 0.1667, 0.6667, 0.224], ["N", 0.3333, 1.0, 0.224], ["N", 0.1667, 0.1667, 0.224], ["N", 0.3333, 0.5, 0.224], ["N", 0.5, 0.8333, 0.224], ["N", 0.5, 0.3333, 0.224], ["N", 0.6667, 0.6667, 0.224], ["N", 0.8333, 1.0, 0.224], ["N", 0.6667, 0.1667, 0.224], ["N", 0.8333, 0.5, 0.224], ["N", 0.0, 0.8333, 0.224], ["N", 1.0, 0.3333, 0.224], ["H", 0.3333, 1.0, 0.2447], ["H", 0.1667, 0.1667, 0.2447], ["H", 0.3333, 0.5, 0.2447], ["H", 0.5, 0.8333, 0.2447], ["H", 0.6667, 0.6667, 0.2447], ["H", 0.6667, 0.1667, 0.2447], ["H", 0.8333, 0.5, 0.2447], ["H", 0.0, 0.8333, 0.2447], ["H", 1.0, 0.3333, 0.2447], ["O", 0.1947, 0.7297, 0.9099], ["Sc", 0.6377, 0.6518, 0.8707], ["La", 0.0353, 0.7262, 0.7573], ["O", 0.3221, 0.1675, 0.6683], ["N", 0.0094, 0.7719, 0.8241], ["O", 0.3273, 0.159, 0.9598], ["La", 0.5798, 0.6314, 0.7459], ["O", 0.2431, 0.7206, 0.8438], ["La", 0.8835, 0.9321, 0.9318], ["O", 0.9987, 0.5028, 0.7714], ["O", 0.1006, 0.9532, 0.7771], ["N", 0.8088, 0.7415, 0.8977], ["N", 0.1994, 0.7191, 0.7246], ["La", 0.941, 0.1944, 0.7431], ["O", 0.3782, 0.423, 0.7342], ["O", 0.0333, 0.5182, 0.6064], ["O", 0.8553, 0.1904, 0.6075], ["Sc", 0.9989, 0.8317, 0.6145], ["N", 0.7914, 0.8868, 0.6768], ["O", 0.1975, 0.3092, 0.8565], ["O", 0.7735, 0.6398, 0.9598], ["O", 0.7316, 0.3568, 0.8178], ["O", 0.4086, 0.3773, 0.9094], ["La", 0.436, 0.7194, 0.8239], ["La", 0.2564, 0.9836, 0.9252], ["N", 0.5746, 0.5951, 0.6596], ["O", 0.6562, 0.6987, 0.8301], ["N", 0.1094, 0.0768, 0.9092], ["O", 0.9505, 0.0922, 0.8234], ["O", 0.4672, 0.6904, 0.776], ["La", 0.4996, 0.344, 0.6378], ["O", 0.3614, 0.6655, 0.9616], ["Sc", 0.1146, 0.5643, 0.6976], ["La", 0.8693, 0.2743, 0.94], ["Sc", 0.1722, 0.2968, 0.8153], ["O", 0.6861, 0.2743, 0.9659], ["O", 0.0839, 0.3942, 0.7175], ["Sc", 0.5611, 0.6584, 0.6212], ["O", 0.9836, 0.5631, 0.6669], ["La", 0.9088, 0.6197, 0.9283], ["Sc", 0.999, 0.0006, 0.6902], ["O", 0.6805, 0.8484, 0.9617], ["O", 0.1808, 0.8421, 0.6068], ["O", 0.7643, 0.6609, 0.772], ["La", 0.5281, 0.7806, 0.6803], ["La", 0.4805, 0.913, 0.7601], ["La", 0.2693, 0.1806, 0.761], ["La", 0.0405, 0.8031, 0.8701], ["O", 0.042, 0.1762, 0.6672], ["La", 0.2178, 0.5342, 0.7619], ["O", 0.9732, 0.5701, 0.872], ["O", 0.8125, 0.6721, 0.6088], ["O", 0.0129, 0.0083, 0.6036], ["La", 0.7542, 0.1506, 0.8129], ["O", 0.5498, 0.7993, 0.7234], ["N", 0.9925, 0.1602, 0.9716], ["N", 0.0088, 0.4987, 0.9583], ["O", 0.6851, 0.854, 0.6073], ["La", 0.9656, 0.169, 0.8714], ["O", 0.4879, 0.1167, 0.9085], ["O", 0.3462, 0.1503, 0.609], ["O", 0.5092, 0.9529, 0.8085], ["O", 0.0663, 0.3501, 0.9075], ["O", 0.2287, 0.5017, 0.8099], ["La", 0.3518, 0.2438, 0.8689], ["O", 0.4587, 0.4562, 0.9627], ["La", 0.1971, 0.5622, 0.8805], ["O", 0.7904, 0.055, 0.9106], ["O", 0.7712, 0.3904, 0.9143], ["La", 0.5677, 0.964, 0.8915], ["La", 0.2436, 0.3414, 0.6923], ["O", 0.3838, 0.6717, 0.6076], ["La", 0.2213, 0.6821, 0.6367], ["N", 0.3503, 0.2753, 0.8062], ["La", 0.7658, 0.3646, 0.8673], ["La", 0.875, 0.0336, 0.6355], ["La", 0.5392, 0.65, 0.9374], ["La", 0.8669, 0.3713, 0.6348], ["O", 0.9572, 0.3435, 0.8441], ["N", 0.3422, 0.8951, 0.6607], ["O", 0.0447, 0.897, 0.6523], ["La", 0.6014, 0.4613, 0.8114], ["O", 0.5921, 0.4453, 0.8584], ["O", 0.7338, 0.0771, 0.7664], ["O", 0.381, 0.047, 0.7427], ["O", 0.2369, 0.7622, 0.7835], ["Sc", 0.269, 0.0121, 0.6413], ["La", 0.2641, 0.9342, 0.8149], ["La", 0.2575, 0.9329, 0.7039], ["O", 0.4804, 0.475, 0.6038], ["O", 0.704, 0.1131, 0.8599], ["La", 0.8264, 0.6929, 0.6734], ["O", 0.2712, 0.5697, 0.6748], ["N", 0.4876, 0.7069, 0.8818], ["La", 0.5526, 0.3205, 0.9376], ["N", 0.1362, 0.8194, 0.9587], ["O", 0.1095, 0.2726, 0.7734], ["O", 0.0987, 0.1333, 0.7213], ["La", 0.2074, 0.2826, 0.9358], ["Sc", 0.1929, 0.6739, 0.9494], ["La", 0.8857, 0.8629, 0.8045], ["O", 0.2567, 0.0043, 0.8592], ["O", 0.9953, 0.8253, 0.7077], ["N", 0.677, 0.3401, 0.6128], ["La", 0.0321, 0.553, 0.8189]]}, "structure_after_r2scan": {"lattice_angstrom": [[9.567, 5.524, 0.0], [-9.567, 5.524, 0.0], [0.0, 0.0, 49.231]], "sites_fractional": [["Ga", 0.0056, 0.5079, 0.5704], ["Ga", 0.1727, 0.8349, 0.5692], ["Ga", 0.0031, 0.0037, 0.5675], ["Ga", 0.1677, 0.3355, 0.5629], ["Ga", 0.3446, 0.6695, 0.5713], ["Ga", 0.3399, 0.1697, 0.5725], ["Ga", 0.4966, 0.4929, 0.5681], ["Ga", 0.6736, 0.8446, 0.5708], ["Ga", 0.5038, 0.0043, 0.5638], ["Ga", 0.6692, 0.3368, 0.5761], ["Ga", 0.8206, 0.6601, 0.5705], ["Ga", 0.8381, 0.1728, 0.5712], ["N", 0.1771, 0.6709, 0.5572], ["N", 0.3356, 0.0032, 0.5566], ["N", 0.1739, 0.1705, 0.5567], ["N", 0.3342, 0.5015, 0.5557], ["N", 0.5052, 0.8381, 0.5564], ["N", 0.5042, 0.3304, 0.557], ["N", 0.6614, 0.6693, 0.5568], ["N", 0.8382, 0.0076, 0.5563], ["N", 0.6711, 0.1721, 0.5579], ["N", 0.8341, 0.5012, 0.5579], ["N", 0.9988, 0.8294, 0.5576], ["N", 0.0023, 0.3389, 0.5564], ["Ga", 0.1681, 0.6668, 0.5177], ["Ga", 0.3325, 0.0007, 0.5167], ["Ga", 0.1685, 0.1661, 0.5166], ["Ga", 0.335, 0.5019, 0.5162], ["Ga", 0.5007, 0.8326, 0.5167], ["Ga", 0.5014, 0.3322, 0.5179], ["Ga", 0.6665, 0.6674, 0.5174], ["Ga", 0.8331, 0.0009, 0.5171], ["Ga", 0.6691, 0.1702, 0.5176], ["Ga", 0.8324, 0.4996, 0.5183], ["Ga", 0.9989, 0.8311, 0.5176], ["Ga", 0.9986, 0.3341, 0.5166], ["N", 0.0, 0.5, 0.5042], ["N", 0.1667, 0.8333, 0.5042], ["N", 0.0, 0.0, 0.5042], ["N", 0.1667, 0.3333, 0.5042], ["N", 0.3333, 0.6667, 0.5042], ["N", 0.3333, 0.1667, 0.5042], ["N", 0.5, 0.5, 0.5042], ["N", 0.6667, 0.8333, 0.5042], ["N", 0.5, 0.0, 0.5042], ["N", 0.6667, 0.3333, 0.5042], ["N", 0.8333, 0.6667, 0.5042], ["N", 0.8333, 0.1667, 0.5042], ["Ga", 0.0, 0.5, 0.4644], ["Ga", 0.1667, 0.8333, 0.4644], ["Ga", 0.0, 0.0, 0.4644], ["Ga", 0.1667, 0.3333, 0.4644], ["Ga", 0.3333, 0.6667, 0.4644], ["Ga", 0.3333, 0.1667, 0.4644], ["Ga", 0.5, 0.5, 0.4644], ["Ga", 0.6667, 0.8333, 0.4644], ["Ga", 0.5, 0.0, 0.4644], ["Ga", 0.6667, 0.3333, 0.4644], ["Ga", 0.8333, 0.6667, 0.4644], ["Ga", 0.8333, 0.1667, 0.4644], ["N", 0.1667, 0.6667, 0.4514], ["N", 0.3333, 1.0, 0.4514], ["N", 0.1667, 0.1667, 0.4514], ["N", 0.3333, 0.5, 0.4514], ["N", 0.5, 0.8333, 0.4514], ["N", 0.5, 0.3333, 0.4514], ["N", 0.6667, 0.6667, 0.4514], ["N", 0.8333, 1.0, 0.4514], ["N", 0.6667, 0.1667, 0.4514], ["N", 0.8333, 0.5, 0.4514], ["N", 0.0, 0.8333, 0.4514], ["N", 1.0, 0.3333, 0.4514], ["Ga", 0.1667, 0.6667, 0.4117], ["Ga", 0.3333, 1.0, 0.4117], ["Ga", 0.1667, 0.1667, 0.4117], ["Ga", 0.3333, 0.5, 0.4117], ["Ga", 0.5, 0.8333, 0.4117], ["Ga", 0.5, 0.3333, 0.4117], ["Ga", 0.6667, 0.6667, 0.4117], ["Ga", 0.8333, 1.0, 0.4117], ["Ga", 0.6667, 0.1667, 0.4117], ["Ga", 0.8333, 0.5, 0.4117], ["Ga", 0.0, 0.8333, 0.4117], ["Ga", 1.0, 0.3333, 0.4117], ["N", 0.0, 0.5, 0.3987], ["N", 0.1667, 0.8333, 0.3987], ["N", 0.0, 0.0, 0.3987], ["N", 0.1667, 0.3333, 0.3987], ["N", 0.3333, 0.6667, 0.3987], ["N", 0.3333, 0.1667, 0.3987], ["N", 0.5, 0.5, 0.3987], ["N", 0.6667, 0.8333, 0.3987], ["N", 0.5, 0.0, 0.3987], ["N", 0.6667, 0.3333, 0.3987], ["N", 0.8333, 0.6667, 0.3987], ["N", 0.8333, 0.1667, 0.3987], ["Ga", 0.0, 0.5, 0.3589], ["Ga", 0.1667, 0.8333, 0.3589], ["Ga", 0.0, 0.0, 0.3589], ["Ga", 0.1667, 0.3333, 0.3589], ["Ga", 0.3333, 0.6667, 0.3589], ["Ga", 0.3333, 0.1667, 0.3589], ["Ga", 0.5, 0.5, 0.3589], ["Ga", 0.6667, 0.8333, 0.3589], ["Ga", 0.5, 0.0, 0.3589], ["Ga", 0.6667, 0.3333, 0.3589], ["Ga", 0.8333, 0.6667, 0.3589], ["Ga", 0.8333, 0.1667, 0.3589], ["N", 0.1667, 0.6667, 0.3459], ["N", 0.3333, 1.0, 0.3459], ["N", 0.1667, 0.1667, 0.3459], ["N", 0.3333, 0.5, 0.3459], ["N", 0.5, 0.8333, 0.3459], ["N", 0.5, 0.3333, 0.3459], ["N", 0.6667, 0.6667, 0.3459], ["N", 0.8333, 1.0, 0.3459], ["N", 0.6667, 0.1667, 0.3459], ["N", 0.8333, 0.5, 0.3459], ["N", 0.0, 0.8333, 0.3459], ["N", 1.0, 0.3333, 0.3459], ["H", 0.3333, 1.0, 0.3252], ["H", 0.1667, 0.1667, 0.3252], ["H", 0.3333, 0.5, 0.3252], ["H", 0.5, 0.8333, 0.3252], ["H", 0.6667, 0.6667, 0.3252], ["H", 0.6667, 0.1667, 0.3252], ["H", 0.8333, 0.5, 0.3252], ["H", 0.0, 0.8333, 0.3252], ["H", 1.0, 0.3333, 0.3252], ["Ga", 0.9992, 0.5035, 0.9975], ["Ga", 0.1562, 0.8341, 0.9974], ["Ga", 0.998, 0.015, 0.9995], ["Ga", 0.144, 0.3157, 0.001], ["Ga", 0.3327, 0.6621, 0.0003], ["Ga", 0.3339, 0.1667, 0.9981], ["Ga", 0.4906, 0.4922, 0.9996], ["Ga", 0.666, 0.8314, 0.999], ["Ga", 0.5001, 0.9981, 0.0069], ["Ga", 0.6734, 0.3261, 0.001], ["Ga", 0.8193, 0.6592, 0.9974], ["Ga", 0.8486, 0.1623, 0.0014], ["N", 0.1677, 0.6707, 0.0121], ["N", 0.3316, 0.9994, 0.0122], ["N", 0.1716, 0.1653, 0.0141], ["N", 0.3206, 0.489, 0.0124], ["N", 0.499, 0.8296, 0.0133], ["N", 0.5032, 0.3295, 0.0121], ["N", 0.6559, 0.661, 0.0127], ["N", 0.8268, 0.991, 0.0151], ["N", 0.6735, 0.1589, 0.0142], ["N", 0.8327, 0.5012, 0.0126], ["N", 0.9888, 0.8352, 0.0108], ["N", 0.995, 0.3391, 0.0149], ["Ga", 0.1662, 0.6669, 0.0517], ["Ga", 0.3305, 0.9998, 0.0526], ["Ga", 0.1675, 0.1664, 0.0531], ["Ga", 0.3313, 0.498, 0.0522], ["Ga", 0.5005, 0.8312, 0.0532], ["Ga", 0.5002, 0.3329, 0.0519], ["Ga", 0.666, 0.666, 0.052], ["Ga", 0.8324, 0.9985, 0.0536], ["Ga", 0.6694, 0.1673, 0.0537], ["Ga", 0.8345, 0.5013, 0.052], ["Ga", 0.9973, 0.8334, 0.0512], ["Ga", 0.9998, 0.3354, 0.0535], ["N", 0.0, 0.5, 0.0658], ["N", 0.1667, 0.8333, 0.0658], ["N", 0.0, 0.0, 0.0658], ["N", 0.1667, 0.3333, 0.0658], ["N", 0.3333, 0.6667, 0.0658], ["N", 0.3333, 0.1667, 0.0658], ["N", 0.5, 0.5, 0.0658], ["N", 0.6667, 0.8333, 0.0658], ["N", 0.5, 0.0, 0.0658], ["N", 0.6667, 0.3333, 0.0658], ["N", 0.8333, 0.6667, 0.0658], ["N", 0.8333, 0.1667, 0.0658], ["Ga", 0.0, 0.5, 0.1055], ["Ga", 0.1667, 0.8333, 0.1055], ["Ga", 0.0, 0.0, 0.1055], ["Ga", 0.1667, 0.3333, 0.1055], ["Ga", 0.3333, 0.6667, 0.1055], ["Ga", 0.3333, 0.1667, 0.1055], ["Ga", 0.5, 0.5, 0.1055], ["Ga", 0.6667, 0.8333, 0.1055], ["Ga", 0.5, 0.0, 0.1055], ["Ga", 0.6667, 0.3333, 0.1055], ["Ga", 0.8333, 0.6667, 0.1055], ["Ga", 0.8333, 0.1667, 0.1055], ["N", 0.1667, 0.6667, 0.1185], ["N", 0.3333, 1.0, 0.1185], ["N", 0.1667, 0.1667, 0.1185], ["N", 0.3333, 0.5, 0.1185], ["N", 0.5, 0.8333, 0.1185], ["N", 0.5, 0.3333, 0.1185], ["N", 0.6667, 0.6667, 0.1185], ["N", 0.8333, 1.0, 0.1185], ["N", 0.6667, 0.1667, 0.1185], ["N", 0.8333, 0.5, 0.1185], ["N", 0.0, 0.8333, 0.1185], ["N", 1.0, 0.3333, 0.1185], ["Ga", 0.1667, 0.6667, 0.1583], ["Ga", 0.3333, 1.0, 0.1583], ["Ga", 0.1667, 0.1667, 0.1583], ["Ga", 0.3333, 0.5, 0.1583], ["Ga", 0.5, 0.8333, 0.1583], ["Ga", 0.5, 0.3333, 0.1583], ["Ga", 0.6667, 0.6667, 0.1583], ["Ga", 0.8333, 1.0, 0.1583], ["Ga", 0.6667, 0.1667, 0.1583], ["Ga", 0.8333, 0.5, 0.1583], ["Ga", 0.0, 0.8333, 0.1583], ["Ga", 1.0, 0.3333, 0.1583], ["N", 0.0, 0.5, 0.1713], ["N", 0.1667, 0.8333, 0.1713], ["N", 0.0, 0.0, 0.1713], ["N", 0.1667, 0.3333, 0.1713], ["N", 0.3333, 0.6667, 0.1713], ["N", 0.3333, 0.1667, 0.1713], ["N", 0.5, 0.5, 0.1713], ["N", 0.6667, 0.8333, 0.1713], ["N", 0.5, 0.0, 0.1713], ["N", 0.6667, 0.3333, 0.1713], ["N", 0.8333, 0.6667, 0.1713], ["N", 0.8333, 0.1667, 0.1713], ["Ga", 0.0, 0.5, 0.211], ["Ga", 0.1667, 0.8333, 0.211], ["Ga", 0.0, 0.0, 0.211], ["Ga", 0.1667, 0.3333, 0.211], ["Ga", 0.3333, 0.6667, 0.211], ["Ga", 0.3333, 0.1667, 0.211], ["Ga", 0.5, 0.5, 0.211], ["Ga", 0.6667, 0.8333, 0.211], ["Ga", 0.5, 0.0, 0.211], ["Ga", 0.6667, 0.3333, 0.211], ["Ga", 0.8333, 0.6667, 0.211], ["Ga", 0.8333, 0.1667, 0.211], ["N", 0.1667, 0.6667, 0.224], ["N", 0.3333, 1.0, 0.224], ["N", 0.1667, 0.1667, 0.224], ["N", 0.3333, 0.5, 0.224], ["N", 0.5, 0.8333, 0.224], ["N", 0.5, 0.3333, 0.224], ["N", 0.6667, 0.6667, 0.224], ["N", 0.8333, 1.0, 0.224], ["N", 0.6667, 0.1667, 0.224], ["N", 0.8333, 0.5, 0.224], ["N", 0.0, 0.8333, 0.224], ["N", 1.0, 0.3333, 0.224], ["H", 0.3333, 1.0, 0.2447], ["H", 0.1667, 0.1667, 0.2447], ["H", 0.3333, 0.5, 0.2447], ["H", 0.5, 0.8333, 0.2447], ["H", 0.6667, 0.6667, 0.2447], ["H", 0.6667, 0.1667, 0.2447], ["H", 0.8333, 0.5, 0.2447], ["H", 0.0, 0.8333, 0.2447], ["H", 1.0, 0.3333, 0.2447], ["O", 0.2084, 0.7514, 0.9108], ["Sc", 0.6368, 0.6731, 0.8703], ["La", 0.0361, 0.7524, 0.7567], ["O", 0.3167, 0.1704, 0.668], ["N", 0.0032, 0.7912, 0.8243], ["O", 0.328, 0.1702, 0.9604], ["La", 0.5809, 0.6558, 0.7444], ["O", 0.2453, 0.7473, 0.8443], ["La", 0.873, 0.9501, 0.9291], ["O", 0.9992, 0.5234, 0.7706], ["O", 0.1075, 0.9784, 0.7775], ["N", 0.8042, 0.7557, 0.8985], ["N", 0.1972, 0.7365, 0.724], ["La", 0.9433, 0.2229, 0.7441], ["O", 0.379, 0.4453, 0.7327], ["O", 0.031, 0.5268, 0.6069], ["O", 0.8657, 0.2014, 0.6074], ["Sc", 0.9916, 0.8235, 0.6164], ["N", 0.7919, 0.9007, 0.6771], ["O", 0.1952, 0.3153, 0.855], ["O", 0.7682, 0.621, 0.9612], ["O", 0.7507, 0.3953, 0.8181], ["O", 0.4116, 0.4054, 0.9098], ["La", 0.4379, 0.7479, 0.8223], ["La", 0.254, 0.9972, 0.9256], ["N", 0.5819, 0.5968, 0.6594], ["O", 0.6537, 0.7221, 0.8298], ["N", 0.1067, 0.0893, 0.9102], ["O", 0.9116, 0.0936, 0.8241], ["O", 0.4738, 0.7192, 0.7745], ["La", 0.4979, 0.3457, 0.639], ["O", 0.3604, 0.679, 0.9626], ["Sc", 0.1133, 0.5839, 0.6966], ["La", 0.8672, 0.2913, 0.939], ["Sc", 0.1948, 0.3345, 0.8141], ["O", 0.6772, 0.2713, 0.966], ["O", 0.0842, 0.4172, 0.7169], ["Sc", 0.5865, 0.6624, 0.6209], ["O", 0.9719, 0.5743, 0.6672], ["La", 0.9123, 0.6408, 0.9274], ["Sc", 0.9969, 0.0163, 0.6916], ["O", 0.6812, 0.8478, 0.9619], ["O", 0.176, 0.8453, 0.6069], ["O", 0.763, 0.6829, 0.7712], ["La", 0.5313, 0.7959, 0.6784], ["La", 0.4863, 0.9403, 0.7585], ["La", 0.2735, 0.2061, 0.7597], ["La", 0.0435, 0.8293, 0.8693], ["O", 0.0382, 0.1884, 0.6673], ["La", 0.2209, 0.5636, 0.7609], ["O", 0.976, 0.5986, 0.8762], ["O", 0.7977, 0.6788, 0.6079], ["O", 0.0168, 0.0028, 0.6041], ["La", 0.7481, 0.1736, 0.8121], ["O", 0.5465, 0.8231, 0.7212], ["N", 0.9937, 0.1675, 0.9724], ["N", 0.0125, 0.5058, 0.9594], ["O", 0.6862, 0.8651, 0.6076], ["La", 0.961, 0.1904, 0.8697], ["O", 0.4801, 0.1414, 0.9079], ["O", 0.3476, 0.1567, 0.609], ["O", 0.5098, 0.9816, 0.8072], ["O", 0.0668, 0.3679, 0.9074], ["O", 0.2394, 0.5324, 0.8099], ["La", 0.3596, 0.266, 0.8689], ["O", 0.4546, 0.4694, 0.9631], ["La", 0.1939, 0.581, 0.8794], ["O", 0.7799, 0.0736, 0.9094], ["O", 0.771, 0.4103, 0.9155], ["La", 0.5571, 0.9856, 0.8895], ["La", 0.2411, 0.3607, 0.6921], ["O", 0.391, 0.6766, 0.607], ["La", 0.2312, 0.6905, 0.6353], ["N", 0.3646, 0.3098, 0.8042], ["La", 0.7691, 0.3945, 0.8675], ["La", 0.8818, 0.0414, 0.6356], ["La", 0.5256, 0.6578, 0.9345], ["La", 0.868, 0.3763, 0.6358], ["O", 0.9724, 0.3822, 0.847], ["N", 0.3437, 0.9044, 0.6593], ["O", 0.0391, 0.9014, 0.653], ["La", 0.6116, 0.4916, 0.8104], ["O", 0.5942, 0.4685, 0.858], ["O", 0.7316, 0.1044, 0.765], ["O", 0.3819, 0.0692, 0.7411], ["O", 0.2377, 0.781, 0.7834], ["Sc", 0.2643, 0.0163, 0.6405], ["La", 0.2639, 0.9593, 0.8135], ["La", 0.262, 0.9497, 0.7031], ["O", 0.477, 0.4745, 0.6045], ["O", 0.699, 0.1457, 0.8592], ["La", 0.8291, 0.702, 0.6765], ["O", 0.267, 0.5822, 0.674], ["N", 0.491, 0.7291, 0.8842], ["La", 0.5544, 0.3413, 0.9387], ["N", 0.1413, 0.8304, 0.9598], ["O", 0.1123, 0.2955, 0.7745], ["O", 0.0963, 0.1547, 0.7217], ["La", 0.2033, 0.2959, 0.9347], ["Sc", 0.1928, 0.6836, 0.9492], ["La", 0.88, 0.8835, 0.8039], ["O", 0.261, 0.0294, 0.858], ["O", 0.992, 0.8436, 0.7096], ["N", 0.6791, 0.3437, 0.6137], ["La", 0.0312, 0.5767, 0.8178]]}, "definitions": "The barrier for holes is the channel's valence edge less the insulator's, and that for electrons is the insulator's conduction edge less the channel's. By our own rule, the glass's valence edge passes over one filled level for every 20 anions, which in oxides usually puts it 0.2 to 0.7 eV under the highest, and with nitrogen can put it further. Its conduction edge passes over up to as many empty levels that are spread over fewer than ten atoms.", "run_times": ["r²SCAN and HSE06 on the channel's crystal (4 atoms): 11 s on 16 vCPUs (Intel Xeon).", "melt, quench and vibrations of the glass with PET-MAD, 6 runs (95 atoms): 1,102 to 1,860 s each on 4 vCPUs (AMD EPYC, Intel Xeon).", "r²SCAN relaxation of the glass in the DFT code, 6 runs (95 atoms): 189 to 682 s each on 16 vCPUs (AMD EPYC, Intel Xeon).", "levels of the glass in the DFT code, once with HSE06 and twice with dielectric-dependent PBE0, 6 runs (95 atoms): 305 to 1,745 s each on 16 vCPUs (AMD EPYC, Intel Xeon).", "melt and quench of the insulator on the channel with PET-MAD, 10 runs (273 atoms): 618 to 2,883 s each on 16 vCPUs (AMD EPYC, Intel Xeon).", "r²SCAN relaxation of the stack in the DFT code, 10 runs (363 atoms): 560 to 1,389 s each on 16 vCPUs (AMD EPYC, Intel Xeon)."]}